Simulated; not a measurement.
{"series": "Exchange of OiPr in MMe2(OiPr) with NH3, in the gas", "what_changes": "the central atom, M", "about": "These values are gathered from the members' own records, and the series may have further members that aren't given here. A pair of members is compared in the methods that have both. The methods disagree on it if two put it in opposite orders, each by more than any stated margin, and it's otherwise too close to tell if one is within that margin. Signs are counted likewise. A percentage is null where the mean size is within the margin. Agreement between methods doesn't show that they're right.", "quantities": [{"quantity": "the reaction's enthalpy at 298 K, in kJ/mol", "methods_and_checks": ["Single points, in Gaussian bases, on PBE0-D3(BJ) structures, with shared vibrational and spin–orbit terms. CCSD(T) is in a triple-zeta basis, with MP2's correction to quadruple zeta. A member may never have been made. The check that follows covers only the members that are marked as within it. On 30 measured exchange enthalpies (nearly all the mean, per ligand, of replacing all of a centre's halides, methyls or hydrides with HF or water), ωB97M-V is off by a mean of 5 kJ/mol (11%), and passes the marks that were set beforehand."], "members": [{"member": "AlMe2(OiPr)", "ωB97M-V": 43.4, "PBE0-D3(BJ)": 41.7, "r²SCAN-D4": 44.7, "ωB97M(2)": 43.9, "CCSD(T)": 44.8}, {"member": "GaMe2(OiPr)", "ωB97M-V": 22.3, "PBE0-D3(BJ)": 20.9, "r²SCAN-D4": 25.4, "ωB97M(2)": 24.3, "CCSD(T)": 23.8}, {"member": "InMe2(OiPr)", "ωB97M-V": 25.3, "PBE0-D3(BJ)": 25.2, "r²SCAN-D4": 31.2, "ωB97M(2)": 28.0, "CCSD(T)": 28.1}], "agreement": {"margin": 4.0, "all methods": {"on_each_member's_sign": {"agree": 3, "disagree": 0}, "on_each_pair's_order": {"agree": 2, "disagree": 0, "too_close_to_tell": 1}}, "PBE0-D3(BJ) against ωB97M-V": {"on_each_member's_sign": {"agree": 3, "disagree": 0}, "on_each_pair's_order": {"agree": 2, "disagree": 0, "too_close_to_tell": 1}, "mean_difference": -1.07, "mean_absolute_difference_as_percent_of_the_mean_size": 3.5, "mean_absolute_difference_in_changes_between_members_as_percent_of_their_mean_size": 7.6}, "r²SCAN-D4 against ωB97M-V": {"on_each_member's_sign": {"agree": 3, "disagree": 0}, "on_each_pair's_order": {"agree": 2, "disagree": 0, "too_close_to_tell": 1}, "mean_difference": 3.43, "mean_absolute_difference_as_percent_of_the_mean_size": 11.3, "mean_absolute_difference_in_changes_between_members_as_percent_of_their_mean_size": 21.8}, "ωB97M(2) against ωB97M-V": {"on_each_member's_sign": {"agree": 3, "disagree": 0}, "on_each_pair's_order": {"agree": 2, "disagree": 0, "too_close_to_tell": 1}, "mean_difference": 1.73, "mean_absolute_difference_as_percent_of_the_mean_size": 5.7, "mean_absolute_difference_in_changes_between_members_as_percent_of_their_mean_size": 10.4}, "CCSD(T) against ωB97M-V": {"on_each_member's_sign": {"agree": 3, "disagree": 0}, "on_each_pair's_order": {"agree": 2, "disagree": 0, "too_close_to_tell": 1}, "mean_difference": 1.9, "mean_absolute_difference_as_percent_of_the_mean_size": 6.3, "mean_absolute_difference_in_changes_between_members_as_percent_of_their_mean_size": 6.6}}}, {"quantity": "the saddle point's enthalpy over the separate reactants at 298 K, in kJ/mol", "methods_and_checks": ["Single points, in Gaussian bases, on PBE0-D3(BJ) structures, with shared vibrational and spin–orbit terms. CCSD(T) is in a triple-zeta basis, with MP2's correction to quadruple zeta. A member may never have been made. The check that follows covers only the members that are marked as within it. A check on 9 measured activation energies (of β-hydride elimination from alkyls of B, Al and Ga, and of the decay of SiH4, Si2H6 and GeH4) missed its marks, as only 5 gave a saddle in PBE0. With ωB97M-V added for such saddles, 9 of the same cases give one, and ωB97M-V is off by a mean of 10 kJ/mol (6.3%), and most on Si2H6, whose saddle lies under its products. Its changes between like molecules are 83% off, and too few are clear for a verdict. Any complex of the two reactants isn't calculated here. Where a Lewis acid meets a base such as NH3 or H2O, the barrier from their complex can be higher by 100 kJ/mol or more."], "members": [{"member": "AlMe2(OiPr)", "note": "The saddle lies below the separate reactants, which first bind to each other. In enthalpy the saddle lies below the separate products, so parting those takes more than this barrier.", "ωB97M-V": -25.1, "PBE0-D3(BJ)": -35.6, "r²SCAN-D4": -37.1, "ωB97M(2)": -23.1, "CCSD(T)": -24.5}, {"member": "GaMe2(OiPr)", "note": "The saddle lies below the separate reactants, which first bind to each other. In enthalpy the saddle lies below the separate products, so parting those takes more than this barrier.", "ωB97M-V": -16.9, "PBE0-D3(BJ)": -25.7, "r²SCAN-D4": -28.1, "ωB97M(2)": -15.7, "CCSD(T)": -17.3}, {"member": "InMe2(OiPr)", "note": "The saddle lies below the separate reactants, which first bind to each other. In enthalpy the saddle lies below the separate products, so parting those takes more than this barrier.", "ωB97M-V": -32.2, "PBE0-D3(BJ)": -38.9, "r²SCAN-D4": -41.3, "ωB97M(2)": -30.7, "CCSD(T)": -31.6}], "agreement": {"margin": 4.0, "all methods": {"on_each_member's_sign": {"agree": 3, "disagree": 0}, "on_each_pair's_order": {"agree": 2, "disagree": 0, "too_close_to_tell": 1}}, "PBE0-D3(BJ) against ωB97M-V": {"on_each_member's_sign": {"agree": 3, "disagree": 0}, "on_each_pair's_order": {"agree": 2, "disagree": 0, "too_close_to_tell": 1}, "mean_difference": -8.67, "mean_absolute_difference_as_percent_of_the_mean_size": 35.0, "mean_absolute_difference_in_changes_between_members_as_percent_of_their_mean_size": 24.8}, "r²SCAN-D4 against ωB97M-V": {"on_each_member's_sign": {"agree": 3, "disagree": 0}, "on_each_pair's_order": {"agree": 3, "disagree": 0}, "mean_difference": -10.8, "mean_absolute_difference_as_percent_of_the_mean_size": 43.5, "mean_absolute_difference_in_changes_between_members_as_percent_of_their_mean_size": 19.0}, "ωB97M(2) against ωB97M-V": {"on_each_member's_sign": {"agree": 3, "disagree": 0}, "on_each_pair's_order": {"agree": 3, "disagree": 0}, "mean_difference": 1.57, "mean_absolute_difference_as_percent_of_the_mean_size": 6.3, "mean_absolute_difference_in_changes_between_members_as_percent_of_their_mean_size": 5.2}, "CCSD(T) against ωB97M-V": {"on_each_member's_sign": {"agree": 3, "disagree": 0}, "on_each_pair's_order": {"agree": 3, "disagree": 0}, "mean_difference": 0.267, "mean_absolute_difference_as_percent_of_the_mean_size": 2.2, "mean_absolute_difference_in_changes_between_members_as_percent_of_their_mean_size": 6.5}}}]}